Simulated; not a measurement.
{"formula": "Na5Pr4Ge4O16F", "space_group": "I-4", "property": "Raman spectrum", "method": {"name": "harmonic modes at Γ, from force constants, Born charges and Raman tensors by perturbation theory in r²SCAN, with Placzek's formula for a powder's areas at 532 nm and 300 K, off resonance", "program": "Our DFT code, with our own scripts for the modes, their symmetries and their areas", "known_error": "In our tests on 40 insulators, half of 110 measured Raman lines were met within 1.4%, and nine in ten within 7%; the line of largest area was the one that is measured strongest in 8 of 10 crystals (whose spectra we took from memory), and no efficiency was set against a measured one."}, "notes": ["Strongest means of largest area. Widths aren't calculated, and a narrow line may stand taller.", "Only a few kinds of bond are examined in naming a mode's motion, so it may also stretch others.", "Our tests of these vibrations against measurement had no crystal with a partly filled 4f shell in the core.", "Stability away from Γ wasn't calculated.", "The remaining notes are on the crystal's structure and ground state.", "Pr is calculated as trivalent, with its 4f electrons held in the core, so their moment and levels are left out. Its PAW file is pslibrary's, regenerated with an added f projector that was set by agreement with VASP.", "Pr's filled 4f level can really lie above the anions' bands, and narrow the gap greatly.", "The gap in r²SCAN is usually too narrow, unless a real 4f level lies inside it."], "values": {"lines_allowed_by_symmetry": 65, "strongest_line_cm-1": 796, "strongest_line_percent_of_area": 17, "strongest_line_efficiency_1e-9_per_cm_per_sr": 48, "total_efficiency_1e-9_per_cm_per_sr": 290, "lines": [{"frequency_cm-1": 47, "symmetry": "B", "area_percent_of_strongest": null, "kinetic_energy_and_motion": "Na 53%, O 17%"}, {"frequency_cm-1": 78, "symmetry": "E", "area_percent_of_strongest": 12, "kinetic_energy_and_motion": "Pr 51%, O 31%"}, {"frequency_cm-1": 92, "symmetry": "A", "area_percent_of_strongest": 2, "kinetic_energy_and_motion": "Pr 53%, Ge 26%, O 16%"}, {"frequency_cm-1": 101, "symmetry": "B", "area_percent_of_strongest": "<1", "kinetic_energy_and_motion": "Pr 42%, Na 31%"}, {"frequency_cm-1": 105, "symmetry": "E", "area_percent_of_strongest": "<1", "kinetic_energy_and_motion": "Na 35%, Ge 24%, Pr 23%"}, {"frequency_cm-1": 108, "symmetry": "A", "area_percent_of_strongest": 1, "kinetic_energy_and_motion": "Pr 83%"}, {"frequency_cm-1": 109, "symmetry": "B", "area_percent_of_strongest": 4, "kinetic_energy_and_motion": "Na 71%, O 19%"}, {"frequency_cm-1": 124, "symmetry": "A", "area_percent_of_strongest": 4, "kinetic_energy_and_motion": "O 71%, Pr 17%; turns GeO₄ groups"}, {"frequency_cm-1": 128, "symmetry": "E", "area_percent_of_strongest": 1, "kinetic_energy_and_motion": "Na 73%"}, {"frequency_cm-1": 132, "symmetry": "B", "area_percent_of_strongest": 5, "kinetic_energy_and_motion": "Na 52%, Pr 30%"}, {"frequency_cm-1": 137, "symmetry": "A", "area_percent_of_strongest": 4, "kinetic_energy_and_motion": "Pr 31%, O 30%, Ge 25%"}, {"frequency_cm-1": 137, "symmetry": "E", "area_percent_of_strongest": 3, "kinetic_energy_and_motion": "Na 68%, O 18%"}, {"frequency_cm-1": 140, "symmetry": "E", "area_percent_of_strongest": 3, "kinetic_energy_and_motion": "Na 46%, Pr 20%, O 19%"}, {"frequency_cm-1": 145, "symmetry": "A", "area_percent_of_strongest": 13, "kinetic_energy_and_motion": "Na 82%"}, {"frequency_cm-1": 150, "symmetry": "B", "area_percent_of_strongest": 5, "kinetic_energy_and_motion": "O 41%, Na 26%, F 21%"}, {"frequency_cm-1": 152, "symmetry": "B", "area_percent_of_strongest": 3, "kinetic_energy_and_motion": "Na 33%, O 24%, Pr 22%"}, {"frequency_cm-1": 162, "symmetry": "A", "area_percent_of_strongest": 4, "kinetic_energy_and_motion": "Na 81%"}, {"frequency_cm-1": 164, "symmetry": "B", "area_percent_of_strongest": 5, "kinetic_energy_and_motion": "O 40%, Ge 39%, Na 15%"}, {"frequency_cm-1": 165, "symmetry": "A", "area_percent_of_strongest": 2, "kinetic_energy_and_motion": "O 38%, Ge 26%, Pr 25%"}, {"frequency_cm-1": 169, "symmetry": "E", "area_percent_of_strongest": 1, "kinetic_energy_and_motion": "Na 48%, Pr 24%, O 20%"}, {"frequency_cm-1": 172, "symmetry": "A", "area_percent_of_strongest": 5, "kinetic_energy_and_motion": "O 40%, Ge 36%, Na 17%; shifts GeO₄ groups"}, {"frequency_cm-1": 175, "symmetry": "E", "area_percent_of_strongest": "<1", "kinetic_energy_and_motion": "O 30%, Pr 30%, Ge 20%"}, {"frequency_cm-1": 180, "symmetry": "E", "area_percent_of_strongest": 2, "kinetic_energy_and_motion": "Na 59%, O 23%"}, {"frequency_cm-1": 186, "symmetry": "B", "area_percent_of_strongest": "<1", "kinetic_energy_and_motion": "Na 61%, O 33%"}, {"frequency_cm-1": 187, "symmetry": "E", "area_percent_of_strongest": 4, "kinetic_energy_and_motion": "O 43%, Na 22%, Pr 18%"}, {"frequency_cm-1": 190, "symmetry": "A", "area_percent_of_strongest": 5, "kinetic_energy_and_motion": "Na 53%, O 23%"}, {"frequency_cm-1": 195, "symmetry": "B", "area_percent_of_strongest": 1, "kinetic_energy_and_motion": "O 46%, Pr 28%, Ge 15%"}, {"frequency_cm-1": 206, "symmetry": "E", "area_percent_of_strongest": 5, "kinetic_energy_and_motion": "Pr 36%, O 32%, Ge 18%"}, {"frequency_cm-1": 209, "symmetry": "B", "area_percent_of_strongest": "<1", "kinetic_energy_and_motion": "Pr 40%, O 35%, Na 16%"}, {"frequency_cm-1": 212, "symmetry": "A", "area_percent_of_strongest": 2, "kinetic_energy_and_motion": "O 64%, Na 17%, Ge 16%"}, {"frequency_cm-1": 216, "symmetry": "A", "area_percent_of_strongest": 3, "kinetic_energy_and_motion": "O 38%, Pr 33%, Ge 20%"}, {"frequency_cm-1": 238, "symmetry": "B", "area_percent_of_strongest": 1, "kinetic_energy_and_motion": "O 39%, Pr 28%"}, {"frequency_cm-1": 242, "symmetry": "B", "area_percent_of_strongest": 2, "kinetic_energy_and_motion": "F 40%, O 28%, Pr 18%"}, {"frequency_cm-1": 244, "symmetry": "E", "area_percent_of_strongest": 13, "kinetic_energy_and_motion": "O 64%, Ge 17%; stretches Pr–O"}, {"frequency_cm-1": 263, "symmetry": "B", "area_percent_of_strongest": 11, "kinetic_energy_and_motion": "O 76%, Ge 21%; turns GeO₄ groups"}, {"frequency_cm-1": 264, "symmetry": "E", "area_percent_of_strongest": 24, "kinetic_energy_and_motion": "O 59%, F 25%"}, {"frequency_cm-1": 274, "symmetry": "E", "area_percent_of_strongest": 3, "kinetic_energy_and_motion": "F 49%, O 41%"}, {"frequency_cm-1": 282, "symmetry": "A", "area_percent_of_strongest": 8, "kinetic_energy_and_motion": "O 74%; turns GeO₄ groups"}, {"frequency_cm-1": 319, "symmetry": "B", "area_percent_of_strongest": 7, "kinetic_energy_and_motion": "O 79%, Ge 16%; bends GeO₄ groups"}, {"frequency_cm-1": 327, "symmetry": "A", "area_percent_of_strongest": 12, "kinetic_energy_and_motion": "O 96%; bends GeO₄ groups"}, {"frequency_cm-1": 329, "symmetry": "B", "area_percent_of_strongest": 11, "kinetic_energy_and_motion": "O 80%; bends GeO₄ groups"}, {"frequency_cm-1": 330, "symmetry": "E", "area_percent_of_strongest": 48, "kinetic_energy_and_motion": "O 88%; bends GeO₄ groups"}, {"frequency_cm-1": 345, "symmetry": "E", "area_percent_of_strongest": 7, "kinetic_energy_and_motion": "O 85%; bends GeO₄ groups"}, {"frequency_cm-1": 350, "symmetry": "A", "area_percent_of_strongest": 6, "kinetic_energy_and_motion": "O 81%, Ge 15%; bends GeO₄ groups"}, {"frequency_cm-1": 358, "symmetry": "B", "area_percent_of_strongest": 4, "kinetic_energy_and_motion": "O 77%, Ge 21%; bends GeO₄ groups"}, {"frequency_cm-1": 364, "symmetry": "E", "area_percent_of_strongest": 5, "kinetic_energy_and_motion": "O 78%, Ge 19%; bends GeO₄ groups"}, {"frequency_cm-1": 364, "symmetry": "A", "area_percent_of_strongest": 6, "kinetic_energy_and_motion": "O 81%, Ge 17%; bends GeO₄ groups"}, {"frequency_cm-1": 389, "symmetry": "B", "area_percent_of_strongest": 12, "kinetic_energy_and_motion": "O 86%; bends GeO₄ groups"}, {"frequency_cm-1": 398, "symmetry": "A", "area_percent_of_strongest": 7, "kinetic_energy_and_motion": "O 88%; bends GeO₄ groups"}, {"frequency_cm-1": 409, "symmetry": "E", "area_percent_of_strongest": 15, "kinetic_energy_and_motion": "O 82%, Ge 16%; bends GeO₄ groups"}, {"frequency_cm-1": 413, "symmetry": "A", "area_percent_of_strongest": 19, "kinetic_energy_and_motion": "O 83%, Ge 15%; bends GeO₄ groups"}, {"frequency_cm-1": 469, "symmetry": "B", "area_percent_of_strongest": "<1", "kinetic_energy_and_motion": "O 94%; bends GeO₄ groups"}, {"frequency_cm-1": 481, "symmetry": "E", "area_percent_of_strongest": 1, "kinetic_energy_and_motion": "O 92%; bends GeO₄ groups"}, {"frequency_cm-1": 678, "symmetry": "A", "area_percent_of_strongest": 40, "kinetic_energy_and_motion": "O 84%, Ge 16%; stretches Ge–O antisymmetrically"}, {"frequency_cm-1": 689, "symmetry": "B", "area_percent_of_strongest": 2, "kinetic_energy_and_motion": "O 83%, Ge 17%; stretches Ge–O antisymmetrically"}, {"frequency_cm-1": 693, "symmetry": "E", "area_percent_of_strongest": 7, "kinetic_energy_and_motion": "O 84%, Ge 16%; stretches Ge–O antisymmetrically"}, {"frequency_cm-1": 733, "symmetry": "B", "area_percent_of_strongest": 8, "kinetic_energy_and_motion": "O 85%; stretches Ge–O antisymmetrically"}, {"frequency_cm-1": 735, "symmetry": "E", "area_percent_of_strongest": 27, "kinetic_energy_and_motion": "O 84%, Ge 16%; stretches Ge–O antisymmetrically"}, {"frequency_cm-1": 737, "symmetry": "A", "area_percent_of_strongest": 12, "kinetic_energy_and_motion": "O 84%, Ge 16%; stretches Ge–O antisymmetrically"}, {"frequency_cm-1": 746, "symmetry": "B", "area_percent_of_strongest": 3, "kinetic_energy_and_motion": "O 83%, Ge 16%; stretches Ge–O antisymmetrically"}, {"frequency_cm-1": 746, "symmetry": "E", "area_percent_of_strongest": 19, "kinetic_energy_and_motion": "O 84%, Ge 16%; stretches Ge–O antisymmetrically"}, {"frequency_cm-1": 756, "symmetry": "A", "area_percent_of_strongest": 50, "kinetic_energy_and_motion": "O 84%, Ge 15%; stretches Ge–O antisymmetrically"}, {"frequency_cm-1": 795, "symmetry": "E", "area_percent_of_strongest": 1, "kinetic_energy_and_motion": "O 96%; stretches Ge–O"}, {"frequency_cm-1": 796, "symmetry": "A", "area_percent_of_strongest": 100, "kinetic_energy_and_motion": "O 94%; stretches Ge–O"}, {"frequency_cm-1": 806, "symmetry": "B", "area_percent_of_strongest": 9, "kinetic_energy_and_motion": "O 94%; stretches Ge–O"}], "optical_modes_by_where_symmetry_allows_them": {"Raman": "21A", "Raman and infrared": "22B + 22E"}, "mean_electronic_permittivity": 3.19}, "structure": {"cell": {"a": 12.128, "c": 5.711}, "sites": [["Na", "2a", 0, 0, 0], ["Na", "8g", 0.0868, 0.3953, 0.4741], ["Pr", "8g", 0.116, 0.8177, 0.4743], ["Ge", "8g", 0.1018, 0.248, 0.9895], ["O", "8g", 0.0351, 0.2195, 0.7236], ["O", "8g", 0.0458, 0.1723, 0.2205], ["O", "8g", 0.1061, 0.3902, 0.0445], ["O", "8g", 0.2039, 0.7618, 0.0748], ["F", "2b", 0, 0, 0.5]], "relaxed_in": "r²SCAN", "starting_structure": "a calculated one from the Materials Project"}, "ground_state": {"method": "r²SCAN", "program": "our DFT code", "energy_above_hull_meV_per_atom": 3, "magnetic_order_without_4f_moments": "none"}, "notes_on_the_results": {"notes": ["Its lines under 50 cm⁻¹ aren't counted among the strongest, in the shares or in the efficiencies. They lie close to the laser's own line, and their areas go nearly as the inverse square of an unsure frequency. As calculated, and in percent of the strongest line above 50 cm⁻¹, the area is 8 at 47 cm⁻¹.", "In the vibration at 796 cm⁻¹, with the largest move of an atom taken as 0.1 Å, the first-order changes of length include −0.01 to +0.11 Å for Ge–O (1.75 to 1.78 Å long, and changing most at 1.75), −0.09 to 0.00 Å for Pr–O (2.36 to 2.61 Å long, and changing most at 2.36) and −0.02 to +0.01 Å for Na–O (2.39 to 2.64 Å long, and changing most at 2.46).", "For the three strongest lines above 50 cm⁻¹, the sites with at least 15% of the kinetic energy are: O1 (47%) and O2 (43%) in the A line at 796 cm⁻¹; O3 (62%) and Ge (15%) in the A line at 756 cm⁻¹; O2 (44%), O3 (22%) and O1 (21%) in the E line at 330 cm⁻¹. An element's sites are numbered in the structure's order.", "Polar modes are given at their transverse frequencies, with only the Raman area that is scattered within about 15 cm⁻¹ of those. Their longitudinal and oblique waves scatter at other frequencies, up to 835 cm⁻¹, and are left out of the lines, the total and the shares."]}, "run_times": {"this_property": ["Our DFT code, r²SCAN DFPT Γ-point phonons, permittivity and Born charges with their ground state (30 atoms, 24 k-points, 24-point k-mesh for the field's response in a reduced basis): 18 min on 16 vCPUs (AMD EPYC).", "Our DFT code, r²SCAN DFPT Raman tensors and χ⁽²⁾ with their ground state (30 atoms, 3×3×3 k-mesh, 4×4×4 k-mesh for the field's response in a reduced basis): 23 min on 16 vCPUs (AMD EPYC).", "Together these used 11 vCPU-hours."]}}